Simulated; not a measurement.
{"formula": "UGe2", "space_group": "Cmmm", "property": "Bader charges", "method": {"name": "r²SCAN, with Bader's analysis of the density", "program": "our DFT code", "known_error": "In our tests on over 100 crystals, our DFT code's and VASP's mean charges of an element differed by 0.01 e in the median, and by about 0.3 e at most, in perchlorates, where our DFT code's match a calculation with all the electrons."}, "notes": ["Sites are numbered by element in the order of the structure's list, and are given only where an element's atoms differ by 0.05 e or more.", "A Bader charge is not an oxidation state: in a salt it's usually smaller, and in an alloy it also counts how the atoms share the space.", "Our own script averages the atoms' charges, and gives any maximum of the density on a bond between two like atoms of a non-metal or metalloid to those atoms.", "Electrons between the atoms, as in an electride, count as an atom's unless the density has a maximum there.", "The values leave out spin–orbit coupling.", "The remaining notes are on the crystal's structure and ground state.", "A partly filled 5f shell has several states in r²SCAN, and a calculation can end in one that is up to 0.1 eV per atom above the lowest, with another gap and another ranking of the magnetic orders. In our tests, r²SCAN's volumes for metals with moments on uranium ran from 4% too small to 7% too large.", "DFT can miss strong correlation in the 5f bands of uranium, so the real states at the Fermi level may be quite different.", "r²SCAN can give a metal moments that are too large, or that the real one lacks, and can choose the wrong order."], "caution": "The crystal's structure or ground state is in some doubt; see the notes after the results.", "structure": {"cell": {"a": 4.048, "b": 15.121, "c": 4.162}, "sites": [["U", "4i", 0, 0.3574, 0], ["Ge", "2a", 0, 0, 0], ["Ge", "2c", 0.5, 0, 0.5], ["Ge", "4j", 0, 0.1949, 0.5]], "relaxed_in": "r²SCAN", "starting_structure": "a calculated one from the Materials Project"}, "values": {"mean_charges_e": {"U": 1.38, "Ge": -0.69}, "charges_of_unlike_sites_e": {"Ge1": -0.61, "Ge2": -0.57, "Ge3": -0.79}, "mean_basin_volumes_Å3": {"U": 21.1, "Ge": 21.3}}, "ground_state": {"method": "r²SCAN", "program": "our DFT code", "energy_above_hull_meV_per_atom": 0, "magnetic_order": "antiferromagnetic"}, "notes_on_the_results": {"notes": ["The remaining notes are on the crystal's structure and ground state.", "The ground state's moments on uranium are the spins alone, without the orbital moments that spin–orbit coupling brings. The real moments on uranium, and their order, may be quite different, and in many such metals they vanish.", "In its magnetic order, a distortion shifts atoms by up to 0.02 Å, which is averaged out in the structure that is given."]}, "run_times": {"this_property": ["Our DFT code, r²SCAN single point with Bader charges (12 atoms, 360 k-points, spin-polarised): 2.8 min on 16 vCPUs (AMD EPYC)."]}}